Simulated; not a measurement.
{"formula": "FeRhPt2", "space_group": "P4/mmm", "property": "optical response and colour of a metal", "method": {"name": "r²SCAN", "program": "dft", "known_error": "In our tests on 21 metals, its reflectance near 633 nm missed the measured one by 4 percentage points in the median, but by 19 to 28 in copper, TiN and AuAl₂, and in an earlier test by 38 in VN."}, "notes": ["The spectrum is that of independent particles, without local fields or spin–orbit coupling. The free electrons' damping isn't calculated, but taken as 0.1 eV. The transitions between bands are smeared by 0.1 eV, and their lifetimes, which would smooth peaks and dips, are left out.", "A reflectance is a flat surface's at normal incidence, and the colour is that of its mirror reflection in daylight. They and ε are means over polarisations. The film is free-standing and has that mean ε, and the sunlight is AM1.5G. The sphere is far smaller than the wavelength, and a value for a range is a mean over photon energy.", "These are the figures of the magnetic order that is given, and can change much with that order. The plasma energy and colour can be far off if the moments are false.", "The lowest plasmon is taken as the first energy at which ε₁ rises through zero with an ε₂ under 2, or under 5 if that zero is sharp.", "The remaining notes are on the crystal's structure and ground state.", "r²SCAN puts the magnetic metals Cr, Fe and Co too low in energy beside many of their compounds, so one that has been made can seem unstable, most of all where that element is among its competing phases.", "The magnetic orders were compared without spin–orbit coupling, which is strong on Rh, and can change which is lowest.", "r²SCAN can give a metal moments that are too large, or that the real one lacks, and can choose the wrong order."], "structure": {"cell": {"a": 2.714, "c": 7.777}, "sites": [["Fe", "1a", 0, 0, 0], ["Rh", "1b", 0, 0, 0.5], ["Pt", "2h", 0.5, 0.5, 0.2404]], "relaxed_in": "r²SCAN", "starting_structure": "a calculated one from the Alexandria database"}, "values": {"unscreened_plasma_energy_of_free_electrons_eV": 6.7, "least_unscreened_plasma_energy_over_polarisations_eV": 5.11, "polarisation_of_plasmon_and_onset": "across c", "lowest_plasmon_eV": null, "interband_onset_eV": null, "reflectance_percent": {"450 nm": 67, "550 nm": 67, "633 nm": 68, "650 nm": 68}, "permittivity_at_633_nm": {"ε1": -12, "ε2": 32}, "interband_ε2": {"0.5 eV": 65, "0.75 eV": 54, "1 eV": 46, "1.25 eV": 39, "1.5 eV": 37, "2 eV": 30, "3 eV": 16, "5 eV": 5.8}, "plasmonic_quality_−ε1/ε2_at_633_nm": 0.37, "colour_CIELAB": {"L*": 86, "a*": 0, "b*": 0, "C*": 0}, "sunlight_absorbed_by_an_opaque_piece_percent": 29, "daylight_through_a_10_nm_film_percent": 14, "width_of_hyperbolic_range_eV": 0.0, "absorption_of_a_small_sphere_in_water_um2_per_um3": {"400 to 700 nm": 10, "700 to 1350 nm": 3.2}, "mean_interband_ε2_from_800_to_2500_nm": 47}, "ground_state": {"method": "r²SCAN", "program": "dft", "energy_above_hull_meV_per_atom": 74, "magnetic_order": "ferromagnetic"}, "notes_on_the_results": {"notes": ["The free electrons' plasma energy is 6.70 eV (7.4 across c and 5.1 along c). The plasmon is given for light polarised across c, where the crystal conducts best. That polarisation's ε₁ first rises through zero at 8.48 eV, but with an ε₂ of 3.3 that is too damped to count as a plasmon. With such a loss a zero counts only if its width is under a fifth of its energy, and this one's width is more than that energy. That polarisation has no plasmon up to 24 eV.", "For light polarised across c, the ε₂ of the transitions between bands is already over 1 at 0.3 eV, the lowest energy that is looked at, so no onset is given.", "At 633 nm, depending on the polarisation, it reflects 70% across c and 65% along c, a contrast of 4 points by the unrounded values.", "The absorption of a small sphere of it in water has no strong, clear peak between 0.5 and 5 eV, but rises to 92 μm² per μm³ by 5 eV. The sphere's plasmon needs ε₁ near −3.5 and a small ε₂.", "From 7.54 eV to 8 eV, the highest that is looked at, ε₁ is negative for one polarisation and positive for another, and that is the widest of several such stretches. But to count as hyperbolic it has to be larger in size than ε₂ in both, and no such range is 0.05 eV wide. Within that stretch it comes nearest at 7.68 eV, where ε is −0.22 + 3.4i across c and 0.20 + 3.2i along c.", "The remaining notes are on the crystal's structure and ground state.", "The crystal lies 74 meV per atom above another structure of this formula, one from OQMD in space group P4/mmm too but with its atoms arranged differently."]}, "run_times": {"this_property": ["r²SCAN single point with independent-particle optics (4 atoms, 4,624 k-points, 2,312-point k-mesh for the optics, 79 bands, k·p interpolation between the k-points, spin-polarised): 4.1 min on 4 vCPUs (Intel Xeon)."]}}